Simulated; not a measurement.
{"capacitor": "A film of polar (Pca2₁) Hf₀.₅Zr₀.₅O₂ (001), 8 cation planes thick, at the polar bulk's lattice, between TaN(110) electrodes", "model": "It's a periodic stack at 0 K, which starts as one domain with abrupt, coherent interfaces, though the search may move their outermost anions. One slab of the electrode joins the film's top to the next image's bottom, which shorts the capacitor. The cell's area is 79.2 Å², each plane has 6 of the film's cations, and the electrodes are strained onto it. The alloy is one ordered arrangement, with the same composition in every layer, so its gap can differ from a random alloy's. Unless a change is named, the film starts stoichiometric, with each face ending in half of a plane of O, one for each outermost cation. Polarisation is counted from the cubic fluorite's, with every O kept between its two planes of cations.", "method": "Plane-wave PAW DFT in VASP 6.6.1 at 520 eV, with 2 irreducible k-points, Gaussian smearing of 0.15 eV and no spin. For each face the learned potential PET-MAD proposed structures, from a basin-hopping search of the registry and the outermost atoms' places, at one orientation of the electrode. Where it found several low ones, they were ranked by three DFT steps each, in a film of 6 cation planes whose middle was held as in the bulk. The whole stack's atoms and its third cell vector were then relaxed in r²SCAN+rVV10, with PET-MAD proposing the steps. Every other method is a single point on that structure. A barrier is the distance from the Fermi level to the film's band edge, extrapolated to its outermost cations along the straight line of the electrostatic potential at its middle's atoms, whose slope is the field. In a polar (001) fluorite that line is fitted with a tail from each face, which falls to 31% a plane, so its field is the one that the middle would have without the faces' distortions. r²SCAN+rVV10's edges are those of a crystal that repeats the film's middle, on a Γ-centred mesh and without spin–orbit coupling. Each other method's edges are those, moved by its difference from r²SCAN+rVV10 in the bulk. r²SCAN+rVV10, PBEsol, LDA and RPBE, whose gaps are too small, are each self-consistent in the whole stack, as is TASK, whose gap is wider. The values with HSE06's edges keep r²SCAN+rVV10's potential and Fermi level in the stack. The polarisation is the Berry phase of the crystal that repeats the middle, and the displacement field adds the electrons' response to the film's field, by PBEsol's optical permittivity. A layer's offset is null where it lacks a fifth or more of the bulk's anions. A contact is a pair within 1.2 times the sum of its covalent radii, and isn't a bond where anions lie between two metals.", "known_errors": "These ideal interfaces miss our marks against measured ones, which are rough, oxidised and full of defects. Our 52 barriers with HSE06's edges are a mean of 0.6 eV (28%) off, counting three that we couldn't calculate as wholly wrong, and their changes between electrodes 0.47 eV (94%), with 71% of signs right. In GaN the Fermi level always came out too near the valence band, by up to 1.2 eV. In our own tests, HSE06 in the whole stack differed from its edges alone by a mean of 0.15 eV, and by up to 0.7 (25%). An electrode twice as thick moved two stacks' barriers by up to 0.07 eV (3%), and Quantum ESPRESSO matched VASP's PBEsol barriers to a mean of 0.01 eV (under 1%). The barriers' changes on switching also miss our mark. Eight are a mean of 0.7 eV (130%) from measured ones, which is worse than guessing no change. SrRuO₃'s screening length on BaTiO₃ is 2.1 and 3.4 times two measured ones. An electrode twice as thick moved two stacks' changes by 0.05 eV (14 and 10%). Faces of nearly the same energy can have very different barriers, and the search can miss a lower one. Between HfO₂, Hf₀.₅Zr₀.₅O₂ and ZrO₂ on one electrode, beyond the usual shift between those films, 30% of the barriers differed by over 0.25 eV (14% of their mean), and the worst by 2.5 eV, which can reverse the change on switching. So such a difference may come from the face that was found, and not from the film or electrode.", "numerical_checks": "The relaxation took 10 DFT points, and left a largest force of 0.029 eV/Å. With the faces' tails fitted, r²SCAN+rVV10's voltage across the film, as the top's barrier less the bottom's, is -0.80 V, where a plain line gives -0.67. A single point with spin ended with no moment over 0.05 µB. A finer k-mesh moves PBEsol's barriers by up to 0.011 eV (0.3% of its gap), and the voltage across the film from -0.732 to -0.734 V (by 0%).", "the_film's_bulk": {"lattice": "stress-free", "atoms_in_its_cell": 12, "that_cell's_r²SCAN+rVV10_edges_A": [5.245, 5.035, 5.057], "angles_deg": [90.0, 90.0, 90.0], "gaps_eV": {"r²SCAN+rVV10": 4.59, "PBEsol": 4.03, "LDA": 3.97, "RPBE": 4.14, "TASK": 5.33, "HSE06": 5.75}, "the_polar_phase's_r²SCAN+rVV10_polarisation_across_the_film_uC_per_cm2": 54.7, "its_PBEsol_optical_permittivity": 5.22}, "the_electrodes": {"crystal": "rock-salt TaN", "face": "TaN(110)", "r²SCAN+rVV10_bulk_a_b_c_A": [4.387, 4.387, 4.387], "principal_strains_to_fit_the_film_percent": [-0.6, -2.4], "atomic_planes": 6, "atoms_in_its_first_plane": {"Ta": 6, "N": 6}}, "on_switching": {"about": "The downward state is the upward one inverted. Each polarity has its own lowest interfaces, so these include any change in their bonding or registry, which a real electrode may not follow. The effective screening length is ε₀ times the barrier's change over the displacement field's, and is negative where that bonding outweighs the imperfect screening.", "either_electrode": {"electron_barrier_with_the_polarisation_pointing_away_less_towards_it_eV": {"r²SCAN+rVV10": 0.8, "PBEsol": 0.73, "LDA": 0.74, "RPBE": 0.72, "TASK": 0.84, "the_methods_agree_in_sign": "yes", "PBEsol_on_a_finer_k-mesh": 0.73}, "r²SCAN+rVV10_effective_screening_length_A": 0.079}}, "polarised_upwards": {"outcome": "It stays polar, with 86% of the bulk's polarisation across its middle.", "between_the_outermost_cation_planes_A": 17.71, "barriers_at_the_bottom_and_top_eV": {"HSE06's edges on r²SCAN+rVV10's line-up": {"for_electrons": [2.14, 1.34], "for_holes": [3.62, 4.41]}, "r²SCAN+rVV10": {"for_electrons": [1.71, 0.92], "for_holes": [2.88, 3.68]}, "PBEsol": {"for_electrons": [1.52, 0.79], "for_holes": [2.51, 3.24]}, "LDA": {"for_electrons": [1.5, 0.76], "for_holes": [2.48, 3.22]}, "RPBE": {"for_electrons": [1.55, 0.83], "for_holes": [2.59, 3.31]}, "TASK": {"for_electrons": [1.97, 1.13], "for_holes": [3.35, 4.2]}, "PBEsol_on_a_finer_k-mesh": {"for_electrons": [1.51, 0.78], "for_holes": [2.52, 3.25]}}, "upward_field_in_the_film_MV_per_cm": {"r²SCAN+rVV10": -4.5, "PBEsol": -4.1, "LDA": -4.2, "RPBE": -4.1, "TASK": -4.8}, "r²SCAN+rVV10_in_the_middle": {"upward_polarisation_of_its_structure_at_no_field_uC_per_cm2": 46.9, "upward_displacement_field_uC_per_cm2": 44.8, "strain_across_the_film_percent": 0.2}, "r²SCAN+rVV10_cation_planes_from_the_bottom": {"height_A": [0.0, 2.54, 5.12, 7.65, 10.19, 12.72, 15.27, 17.71], "cations'_offset_above_their_layer's_anions_A": [null, 0.21, 0.25, 0.25, 0.25, 0.25, 0.26, null], "that_offset_in_the_bulk_A": [0.29, 0.29, 0.29, 0.29, 0.29, 0.29, 0.29, 0.29], "states_at_the_Fermi_level_per_eV_and_cation": [0.049, 0.0024, 0.00019, 2.1e-05, 7.8e-05, 0.00096, 0.017, 0.1], "cations'_mean_Bader_charge_e": [2.57, 2.67, 2.67, 2.67, 2.67, 2.67, 2.65, 2.39]}, "r²SCAN+rVV10_interfaces": {"bottom": {"outermost_cations_to_the_electrode's_first_plane_A": 2.49, "that_plane's_buckling_A": 0.64, "outermost_non-metals'_heights_beyond_those_cations_A": {"O": [1.05, 1.07, 1.12, 1.14, 1.26, 1.31]}, "contacts_from_the_film_to_the_electrode": [{"pair": "O–Ta", "per_nm2": 15.1, "shortest_and_mean_A": [2.04, 2.14]}, {"pair": "Zr–N", "per_nm2": 3.8, "shortest_and_mean_A": [2.38, 2.4]}, {"pair": "Hf–N", "per_nm2": 3.8, "shortest_and_mean_A": [2.52, 2.61]}, {"pair": "Zr–Ta", "per_nm2": 12.6, "shortest_and_mean_A": [2.88, 3.5]}, {"pair": "Hf–Ta", "per_nm2": 11.4, "shortest_and_mean_A": [2.94, 3.56]}], "the_film_is_reconstructed_here": "Its atoms under the outermost cations lie up to 0.7 Å from the bulk's sites.", "Bader_charge_of_the_electrode's_nearer_half_e_per_nm2": 2.21, "outermost_non-metals'_mean_Bader_charges_e": {"O": -1.33}, "search": "PET-MAD relaxed 192 structures, and DFT tried 4. In J/m² over the chosen one they had 0.01, 0.00, 0.34, 0.08 in r²SCAN+rVV10, roughly, and -0.01, 0.00, 0.04, 0.05 on PET-MAD."}, "top": {"outermost_cations_to_the_electrode's_first_plane_A": 2.23, "that_plane's_buckling_A": 0.67, "outermost_non-metals'_heights_beyond_those_cations_A": {"O": [-0.17, 0.76, 0.82, 0.84, 0.97, 1.01]}, "contacts_from_the_film_to_the_electrode": [{"pair": "O–Ta", "per_nm2": 12.6, "shortest_and_mean_A": [2.05, 2.15]}, {"pair": "Zr–N", "per_nm2": 5.0, "shortest_and_mean_A": [2.19, 2.36]}, {"pair": "Hf–N", "per_nm2": 3.8, "shortest_and_mean_A": [2.22, 2.28]}, {"pair": "Zr–Ta", "per_nm2": 15.1, "shortest_and_mean_A": [2.79, 3.4]}, {"pair": "Hf–Ta", "per_nm2": 13.9, "shortest_and_mean_A": [2.88, 3.47]}], "the_film_is_reconstructed_here": "Its atoms under the outermost cations lie up to 0.7 Å from the bulk's sites.", "Bader_charge_of_the_electrode's_nearer_half_e_per_nm2": 0.33, "outermost_non-metals'_mean_Bader_charges_e": {"O": -1.33}, "search": "PET-MAD relaxed 192 structures, and DFT tried 4. In J/m² over the chosen one they had 0.11, 0.18, 0.00, 0.25 in r²SCAN+rVV10, roughly, and -0.03, -0.01, 0.00, 0.12 on PET-MAD."}}, "r²SCAN+rVV10_structure": {"formula": "O96Hf24Zr24Ta36N36", "cell_A": [[5.245, 0.0, 0.0], [0.005, 15.105, 0.0], [0.636, -2.591, 30.411]], "only_these_atoms_are_printed": "those from 0.7 Å inside the outermost cations' planes to 3.7 Å outside", "atoms_x_y_z_A": "Ta 1.25 14.91 -2.70; Ta 4.79 2.54 -2.66; Ta 1.10 7.56 -2.63; Ta 4.62 9.82 -2.61; Ta 3.02 12.67 -2.60; Ta 2.88 4.88 -2.60; N 1.21 11.24 -2.58; N 2.97 1.26 -2.54; N 4.67 6.14 -2.49; N 4.73 13.86 -2.24; N 2.89 8.60 -2.12; N 1.19 3.71 -2.06; O 0.53 1.24 -1.31; O 1.86 6.14 -1.26; O 3.85 3.69 -1.14; O 3.86 11.22 -1.12; O 1.96 13.91 -1.07; O 0.36 8.65 -1.05; Zr 2.31 2.28 -0.50; Hf 0.16 5.03 -0.19; Zr 2.54 7.63 0.06; Hf 0.17 14.88 0.09; Zr 2.67 12.47 0.25; Hf 5.10 10.07 0.28; O 3.70 1.00 0.54; O 3.71 6.08 0.63; Hf 0.03 2.13 17.28; Zr 2.96 15.01 17.32; O 5.05 0.10 17.54; Hf 0.21 13.01 17.66; Zr 2.19 5.06 17.80; Zr 3.05 9.80 18.11; Hf 0.30 7.61 18.12; O 1.94 1.32 18.47; O 5.04 11.16 18.54; O 3.82 6.09 18.55; O 3.50 13.54 18.68; O 0.29 3.60 18.73; N 1.05 6.05 19.51; N 4.38 8.66 19.75; N 2.52 11.14 19.75; N 0.84 13.57 19.84; N 2.78 3.71 19.92; Ta 2.66 7.40 19.98; N 4.49 1.16 20.06; Ta 4.54 4.91 20.07; Ta 2.61 15.00 20.09; Ta 0.84 9.95 20.09; Ta 1.17 2.30 20.11; Ta 4.29 12.25 20.18; Ta 0.13 7.29 21.27; Ta 0.19 14.95 21.33; Ta 1.82 5.07 21.33; Ta 3.53 9.94 21.38; Ta 1.84 12.35 21.39"}}, "run_times": ["r²SCAN+rVV10 relaxation of the film's bulk crystal in VASP (12 atoms): 974 s on 32 vCPUs (AMD EPYC).", "r²SCAN+rVV10, PBEsol, LDA, RPBE, TASK band edges of the film's bulk crystal in VASP (12 atoms): 110 s on 32 vCPUs (AMD EPYC).", "HSE06 band edges of the film's bulk crystal in VASP (12 atoms): 2,856 s on 32 vCPUs (AMD EPYC).", "r²SCAN+rVV10 Berry phases and PBEsol optical permittivity of the film's bulk crystal in VASP (12 atoms): 1,084 s on 32 vCPUs (AMD EPYC).", "r²SCAN+rVV10 relaxation of an electrode's bulk crystal in VASP (8 atoms): 528 s on 16 vCPUs (AMD EPYC).", "search for an interface's structure with the learned potential PET-MAD, 2 runs (144 atoms): 820 to 911 s each on 32 vCPUs (AMD EPYC, Intel Xeon).", "first relaxation of a capacitor with the learned potential PET-MAD, 8 runs (180 to 216 atoms): 21 to 47 s each on 8 vCPUs (AMD EPYC, Intel Xeon).", "r²SCAN+rVV10 relaxation of a capacitor in VASP, with steps from PET-MAD, 9 runs (180 to 216 atoms): 2,029 to 7,883 s each on 32 vCPUs (AMD EPYC).", "r²SCAN+rVV10 single point of a capacitor in VASP, with Bader charges by critic2 (216 atoms): 1,518 s on 32 vCPUs (AMD EPYC).", "PBEsol, LDA, RPBE single points of a capacitor in VASP (216 atoms): 1,614 s on 32 vCPUs (Intel Xeon).", "PBEsol single point of a capacitor in VASP (216 atoms): 1,695 s on 32 vCPUs (AMD EPYC).", "r²SCAN+rVV10 single point of a capacitor with spin in VASP (216 atoms): 2,503 s on 32 vCPUs (AMD EPYC).", "TASK single point of a capacitor in VASP (216 atoms): 1,392 s on 32 vCPUs (AMD EPYC).", "r²SCAN+rVV10 band edges and Berry phase of a crystal that repeats the film's middle in VASP (12 atoms): 81 s on 32 vCPUs (AMD EPYC)."]}